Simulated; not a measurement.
{"molecule": "MnF3", "what": "How manganese trifluoride ionises, takes up an electron and breaks into ions, in the gas", "formula": "F3Mn", "about": "Each species is calculated as one molecule in vacuum, in its lowest form found. Molecules are chosen to fill series, and some have never been made.", "series": ["The ions of MF3, in the gas", "The ions of MnX3, in the gas", "The ions of MnFₙ, in the gas", "Ions by the loss of F from MF3, in the gas", "Ions by the loss of X from MnX3, in the gas", "Ions by the loss of F from MnFₙ, in the gas"], "method": {"program": "PySCF 2.15.1, with density fitting. Our own code converges most of its orbitals, by direct minimisation, moves the atoms, and does some of its sums in a faster order.", "structures": "Relaxed in ωB97X-D3(BJ) and def2-TZVP (def2-SVP on C and H past 12 atoms), with core potentials beyond Kr, and with diffuse s and p functions for an anion. Differences of its forces gave the harmonic vibrations. Hirshfeld's charges and spins rest on spherical, spin-restricted Hartree–Fock atoms in their ground configurations, with fractional fillings.", "search": "A neutral's shapes, conformers and spins were searched with the learned potential OrbMol-v2, and then with DFT. Each ion was relaxed in its likely spins, first in def2-SVP, from the neutral's structure, from forms that the potential proposed and, with up to 8 atoms, from stretched and bent ones. It's the lowest form that any start reached, even if its bonds changed. Other isomers weren't searched for, and may lie lower.", "energies": "Differences of single points on those structures, with all electrons and scalar relativity (X2C), in x2c-TZVPPall with diffuse s, p and d functions (on H, x2c-TZVPall with a diffuse s). Each electronic state is the lowest found in ωB97X-D3(BJ), and the other methods start from it. Open shells are unrestricted, and so is a singlet where that was found to lower it. The main method is ωB97M-V, whose VV10 term is added after convergence, and B2GP-PLYP is a double hybrid. Each species has the spin that is lowest in ωB97M-V, unless all three other functionals put another lower. PBE0, and r²SCAN more so, tend to spread a hole or an extra electron too widely, which makes such ions too stable. An anion counts only if it holds its electron, in ωB97M-V and at its own structure, since the energy of one that doesn't depends on the basis.", "CCSD(T)": "On BHandHLYP's determinant of the same state, in x2c-QZVPPall with diffuse s to f functions (on H, x2c-TZVPPall with diffuse s and p). The empty orbitals are cut to the natural ones with fillings over about 10⁻⁴, and MP2 adds the rest. The valence is correlated, with the outer core of groups 1 to 12 and the filled d shell of groups 13 and 14. It isn't extrapolated to a complete basis.", "shared_terms": "Every method's value includes the same spin–orbit shift, from two-component X2C with Boettger's screening, in a split-valence basis, with 30% exact and 70% non-collinear Slater exchange, whose spin part is scaled where a transition metal's spin would otherwise change. In tests that scaling itself lowered a state by up to 0.14 eV (2% of an ionisation energy), and which states had it isn't recorded. The shift can also miss much of a degenerate level's lowering, which matters most in small radicals of heavy metals. Adiabatic values and thresholds are for 0 K, with the same unscaled zero-point energies. Vertical ones have none. An affinity is positive where the anion lies below the neutral.", "neutrals_whose_search_was_refined_in_PBE0-D3(BJ)_in_dft": ["MnF3", "MnF2"]}, "checks_against_measurements": ["On 24 measured vertical ionisation energies of transition metals' compounds (d⁰ and d¹⁰ halides and oxides, metallocenes and two carbonyls), ωB97M-V is off by a mean of 0.22 eV (2.3%), which passes the limit of 5% that was set beforehand, as do its trends. It had no case like this one, so this counts as unchecked.", "On 23 measured adiabatic ionisation energies of transition metals' compounds (small oxides, carbonyls, Cp compounds and three monofluorides), ωB97M-V is off by a mean of 0.22 eV (2.9%), which passes the limit of 5% that was set beforehand, as do its trends. It had no case like this one, so this counts as unchecked.", "On 36 measured adiabatic electron affinities of transition metals' compounds (mostly oxides and carbonyls, with only two halides), ωB97M-V is off by a mean of 0.20 eV (9.8%), which passes the limit of 12% that was set beforehand, as do its trends. It had no case like this one, so this counts as unchecked.", "On 14 measured vertical detachment energies (two thirds of them of metal halides' closed-shell anions), ωB97M-V is off by a mean of 0.13 eV (2.7%), but that is too few to judge. It gave no value for 1 more. Its mean signed error is -2.0%, and its largest is 0.22 eV. Its differences between related molecules are 17% off, and 5 of the 5 that are clearly not zero have the right sign. The other methods' mean errors are PBE0-D3(BJ) 11.1% on 14, r²SCAN-D4 15.0% on 14, B2GP-PLYP-D3(BJ) 5.4% on 14, CCSD(T) 1.2% on 14.", "On 16 measured thresholds of dissociative ionisation (of halomethanes, three hydrides and three carbonyls), ωB97M-V is off by a mean of 0.25 eV (2.1%), which passes the limit of 3% that was set beforehand, as do its trends. It had no case like this one, so this counts as unchecked.", "Vertical affinities and the other thresholds have no check of their own."], "check_of_the_search": "120 of these molecules, of up to 25 atoms, were drawn at random and calculated again from other starts, with twice the search. Of 63 main-group ones, 59 kept their ionisation energies and adiabatic affinity within 0.05 eV (about 0.5% of an ionisation energy), and in 1 a value changed by over 0.2 eV or only one search found the ion. Of 57 with a transition metal, 54 kept their ionisation energies and adiabatic affinity within 0.05 eV (about 0.5% of an ionisation energy), and in none a value changed by over 0.2 eV or only one search found the ion.", "check_in_a_second_code": "Psi4 1.11 repeated ωB97M-V's single points for 56 small molecules drawn at random, from its own first guess and with no search for the electronic state. Of 99 adiabatic ionisation energies and affinities, 88 agree within 0.02 eV (about 0.2% of an ionisation energy, or 1% of an affinity), and 9 differ by over 0.1 eV. In 8 of those Psi4's total energies are the higher, as they would be if it stopped in a higher state. The median difference is 0.3 meV. ", "doubts": ["Some of these results are doubtful; see the notes after them."], "ionisation": {"vertical_ionisation_energy": {"eV": {"ωB97M-V": 12.69, "PBE0-D3(BJ)": 12.44, "r²SCAN-D4": 11.75, "B2GP-PLYP-D3(BJ)": 13.66, "CCSD(T)": 12.67}, "agreement": "They agree on its sign, and span 1.91 eV (15% of ωB97M-V's).", "of_which_eV": {"spin–orbit": 0.0}}, "adiabatic_ionisation_energy": {"eV": {"ωB97M-V": 11.92, "PBE0-D3(BJ)": 11.71, "r²SCAN-D4": 11.15, "B2GP-PLYP-D3(BJ)": 11.72, "CCSD(T)": 11.85}, "agreement": "They agree on its sign, and span 0.77 eV (6% of ωB97M-V's).", "of_which_eV": {"zero-point": 0.02, "spin–orbit": 0.0}}, "the_ion's_relaxation_from_the_neutral's_structure_in_ωB97M-V_eV": -0.79, "the_orbital_that_is_emptied_in_ωB97M-V": {"percent_on": {"F 2p": 50, "Mn 3d": 47}, "rms_radius_Å": 1.4, "without_that_electron_it_is_a": "quartet"}}, "attachment": {"vertical_electron_affinity": {"eV": {"ωB97M-V": 2.34, "PBE0-D3(BJ)": 2.28, "r²SCAN-D4": 1.98, "B2GP-PLYP-D3(BJ)": 2.49, "CCSD(T)": 2.54}, "agreement": "They agree on its sign, and span 0.56 eV (24% of ωB97M-V's).", "of_which_eV": {"spin–orbit": 0.0}}, "adiabatic_electron_affinity": {"eV": {"ωB97M-V": 3.49, "PBE0-D3(BJ)": 3.31, "r²SCAN-D4": 2.87, "B2GP-PLYP-D3(BJ)": 3.69, "CCSD(T)": 3.61}, "agreement": "They agree on its sign, and span 0.82 eV (23% of ωB97M-V's).", "of_which_eV": {"zero-point": 0.05, "spin–orbit": 0.0}}, "anion's_vertical_detachment_energy": {"eV": {"ωB97M-V": 4.76, "PBE0-D3(BJ)": 4.59, "r²SCAN-D4": 4.07, "B2GP-PLYP-D3(BJ)": 4.97, "CCSD(T)": 5.03}, "agreement": "They agree on its sign, and span 0.96 eV (20% of ωB97M-V's).", "of_which_eV": {"spin–orbit": 0.0}}, "the_ion's_relaxation_from_the_neutral's_structure_in_ωB97M-V_eV": -1.09, "the_extra_electron's_orbital_in_the_relaxed_anion_in_ωB97M-V": {"percent_on": {"Mn 3d": 59, "F 2p": 39}, "rms_radius_Å": 1.4, "without_that_electron_it_is_a": "quintet"}}, "breaking": {"a_threshold_is": "The least energy that an electron has to bring, for two parts at rest in their lowest forms. An ion can appear later than that, since no barrier or rate of breaking is calculated, and attachment happens only at the molecule's resonances, which aren't calculated either. A negative threshold means that the step gives out energy. To break a bond into neutrals or an ion pair, an electron usually has to excite the molecule first, which can take several eV more than the energy given. Only the breaks that are listed were calculated, and another, such as one within a ligand or the loss of H2 or HX, may need less.", "breaks": [{"parts": [{"species": "MnF2", "name": "manganese difluoride", "spins": {"MnF2": "sextet", "MnF2⁺": "quintet", "MnF2⁻": "quintet"}, "in_ωB97M-V_eV": {"adiabatic ionisation energy": 11.13, "adiabatic electron affinity": 1.24}}, {"species": "F", "name": "fluorine atom", "spins": {"F": "doublet", "F⁺": "triplet", "F⁻": "singlet"}, "in_ωB97M-V_eV": {"adiabatic ionisation energy": 17.43, "adiabatic electron affinity": 3.34}}], "thresholds": [{"bond dissociation energy at 0 K": "MnF3 → MnF2 + F", "eV": {"ωB97M-V": 3.15, "PBE0-D3(BJ)": 3.1, "r²SCAN-D4": 3.61, "B2GP-PLYP-D3(BJ)": 2.93, "CCSD(T)": 3.05}, "agreement": "They agree on its sign, and span 0.68 eV (22% of ωB97M-V's).", "of_which_eV": {"zero-point": -0.07, "spin–orbit": 0.0}}, {"dissociative ionisation": "e⁻ + MnF3 → MnF2⁺ + F + 2 e⁻", "eV": {"ωB97M-V": 14.28, "PBE0-D3(BJ)": 14.17, "r²SCAN-D4": 14.28, "B2GP-PLYP-D3(BJ)": 14.24, "CCSD(T)": 14.39}, "agreement": "They agree on its sign, and span 0.22 eV (2% of ωB97M-V's).", "of_which_eV": {"zero-point": -0.05, "spin–orbit": 0.0}, "dissociation_energy_of_MnF3⁺_into_these_in_ωB97M-V_eV": 2.35}, {"dissociative ionisation": "e⁻ + MnF3 → MnF2 + F⁺ + 2 e⁻", "eV": {"ωB97M-V": 20.58, "PBE0-D3(BJ)": 20.53, "r²SCAN-D4": 21.13, "B2GP-PLYP-D3(BJ)": 20.3, "CCSD(T)": 20.38}, "agreement": "They agree on its sign, and span 0.83 eV (4% of ωB97M-V's).", "of_which_eV": {"zero-point": -0.07, "spin–orbit": 0.0}, "dissociation_energy_of_MnF3⁺_into_these_in_ωB97M-V_eV": 8.66}, {"dissociative attachment": "e⁻ + MnF3 → MnF2⁻ + F", "eV": {"ωB97M-V": 1.91, "PBE0-D3(BJ)": 2.12, "r²SCAN-D4": 2.62, "B2GP-PLYP-D3(BJ)": 1.99, "CCSD(T)": 2.06}, "agreement": "They agree on its sign, and span 0.71 eV (37% of ωB97M-V's).", "of_which_eV": {"zero-point": -0.09, "spin–orbit": 0.0}, "dissociation_energy_of_MnF3⁻_into_these_in_ωB97M-V_eV": 5.39}, {"dissociative attachment": "e⁻ + MnF3 → MnF2 + F⁻", "eV": {"ωB97M-V": -0.19, "PBE0-D3(BJ)": -0.12, "r²SCAN-D4": 0.32, "B2GP-PLYP-D3(BJ)": -0.43, "CCSD(T)": -0.29}, "agreement": "They disagree on its sign, and span 0.75 eV (395% of ωB97M-V's).", "of_which_eV": {"zero-point": -0.07, "spin–orbit": 0.0}, "dissociation_energy_of_MnF3⁻_into_these_in_ωB97M-V_eV": 3.3}, {"ion pair": "e⁻ + MnF3 → MnF2⁺ + F⁻ + e⁻", "eV": {"ωB97M-V": 10.94, "PBE0-D3(BJ)": 10.95, "r²SCAN-D4": 10.99, "B2GP-PLYP-D3(BJ)": 10.89, "CCSD(T)": 11.05}, "agreement": "They agree on its sign, and span 0.16 eV (1% of ωB97M-V's).", "of_which_eV": {"zero-point": -0.05, "spin–orbit": 0.0}}]}], "notes": ["In ωB97M-V the lowest dissociative ionisation here is e⁻ + MnF3 → MnF2⁺ + F + 2 e⁻, at 14.28 eV. It's the lowest in the other methods too.", "In ωB97M-V the lowest dissociative attachment here is e⁻ + MnF3 → MnF2 + F⁻, at -0.19 eV. It's the lowest in the other methods too."]}, "structures": [{"species": "MnF3", "spin": "quintet", "⟨S²⟩_in_ωB97M-V": 6.03, "in_ωB97X-D3(BJ)": {"parts": [{"part": "Mn", "count": 1, "Hirshfeld_charge_e": 0.76, "Hirshfeld_spin": 3.69}, {"part": "F", "count": 1, "distances_Å": {"Mn–F": 1.721}, "Hirshfeld_charge_e": -0.23, "Hirshfeld_spin": 0.1}, {"part": "F", "count": 2, "distances_Å": {"Mn–F": 1.746}, "Hirshfeld_charge_e": -0.27, "Hirshfeld_spin": 0.11}], "angles_degrees": {"F–Mn–F": [106, 147]}, "zero_point_energy_eV": 0.169, "harmonic_wavenumbers_cm⁻¹": "169 183 187 664 737 777", "atoms_Å": "Mn 0.000 0.000 0.000; F 0.341 1.025 -1.340; F 1.467 -0.087 0.943; F -1.663 -0.502 -0.175"}}, {"species": "MnF3⁺", "spin": "quartet", "⟨S²⟩_in_ωB97M-V": 3.8, "spins_relaxed": ["doublet", "quartet", "sextet"], "starts_relaxed": {"by the learned potential": 26, "by DFT": 9}, "in_ωB97X-D3(BJ)": {"parts": [{"part": "Mn", "count": 1, "Hirshfeld_charge_e": 1.05, "Hirshfeld_spin": 2.85}, {"part": "F", "count": 3, "distances_Å": {"Mn–F": 1.635}, "Hirshfeld_charge_e": -0.02, "Hirshfeld_spin": 0.05}], "angles_degrees": {"F–Mn–F": [120]}, "zero_point_energy_eV": 0.193, "harmonic_wavenumbers_cm⁻¹": "88 200 201 792 913 915", "atoms_Å": "Mn 0.000 0.000 0.000; F 0.283 1.049 -1.221; F 1.178 -0.330 1.083; F -1.471 -0.695 0.160"}}, {"species": "MnF3⁻", "spin": "sextet", "⟨S²⟩_in_ωB97M-V": 8.75, "spins_relaxed": ["doublet", "quartet", "sextet"], "starts_relaxed": {"by the learned potential": 26, "by DFT": 9}, "in_ωB97X-D3(BJ)": {"parts": [{"part": "Mn", "count": 1, "Hirshfeld_charge_e": 0.36, "Hirshfeld_spin": 4.69}, {"part": "F", "count": 3, "distances_Å": {"Mn–F": 1.923}, "Hirshfeld_charge_e": -0.45, "Hirshfeld_spin": 0.1}], "angles_degrees": {"F–Mn–F": [120]}, "zero_point_energy_eV": 0.116, "harmonic_wavenumbers_cm⁻¹": "121 124 146 473 503 504", "atoms_Å": "Mn 0.000 0.000 0.000; F -1.163 -0.421 -1.473; F 0.491 -1.361 1.266; F 0.668 1.791 0.211"}}], "notes_on_the_results": {"doubts": ["CCSD(T) is unsure, since its triples move it by 0.91 eV for the adiabatic ionisation energy (and over 0.6 eV for the vertical ionisation energy).", "The double hybrid lies 0.98 eV outside the other functionals' range for the vertical ionisation energy. Either side may be wrong, as where one determinant describes a species badly.", "In the reference determinant of CCSD(T), MnF2⁻ is a mixture of spins (⟨S²⟩ is 6.52, against 6.00 for a pure quintet), which makes CCSD(T) and B2GP-PLYP-D3(BJ) less sure.", "In the reference determinant of CCSD(T), MnF3⁺ at the neutral's structure is a mixture of spins (⟨S²⟩ is 4.15, against 3.75 for a pure quartet), which makes CCSD(T) and B2GP-PLYP-D3(BJ) less sure.", "In B2GP-PLYP-D3(BJ), MnF3⁺ at the neutral's structure slid away from the electronic state that it started in."]}, "run_times": ["ωB97X-D3(BJ) relaxations of a neutral species, with its vibrations, and its single points in four functionals and with spin–orbit coupling, and its ions at that structure, its Hartree–Fock orbitals and its dipole in small fields, in PySCF, 3 runs (1 to 4 atoms): 14 to 306 s each on 4 vCPUs (AMD EPYC).", "CCSD(T) in a quadruple-zeta basis, in PySCF, 6 runs (4 atoms): 215 to 589 s each on 16 vCPUs (AMD EPYC).", "search over the ions' shapes, conformers and spins, with the learned potential OrbMol-v2, 2 runs (3 to 4 atoms): 20 to 21 s each on 4 vCPUs (AMD EPYC).", "ωB97X-D3(BJ) relaxations of a cation, with its vibrations, and its single points in four functionals and with spin–orbit coupling, in PySCF, 3 runs (1 to 4 atoms): 10 to 425 s each on 4 vCPUs (AMD EPYC).", "ωB97X-D3(BJ) relaxations of an anion, with its vibrations, and its single points in four functionals and with spin–orbit coupling, in PySCF, 3 runs (1 to 4 atoms): 13 to 303 s each on 4 vCPUs (AMD EPYC).", "CCSD(T) in a quadruple-zeta basis, in PySCF, 6 runs (3 atoms): 95 to 266 s each on 8 vCPUs (AMD EPYC, Intel Xeon).", "CCSD(T) in a quadruple-zeta basis, in PySCF, 3 runs (1 atoms): 7 to 8 s each on 4 vCPUs (AMD EPYC)."]}